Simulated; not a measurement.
{"series": "A radical breaks one of a surface atom's bonds (the etchant: CF₃; the surface: Si(100)-(2×1), with one F on each dimer atom; the site: 1; the atom's end groups: F; the atom's bonds to the solid: 3; the atom that the radical attacks: the reacting one; the kind of bond: one to the solid)", "what_changes": "the bond", "about": "These values are gathered from the members' own records, and the series may have further members that aren't given here. A pair of members is compared in the methods that have both. The methods disagree on it if two put it in opposite orders, each by more than any stated margin, and it's otherwise too close to tell if one is within that margin. Signs are counted likewise. A percentage is null where the mean size is within the margin. Agreement between methods doesn't show that they're right.", "quantities": [{"quantity": "the barrier from the lowest earlier minimum on the surface to the saddle, in eV", "methods_and_checks": ["Plane-wave PAW DFT on slabs in VASP 6.6.1, with no zero-point terms. A learned potential proposed the structures, r²SCAN+rVV10 converged them, and any other method is a single point on those. For five abstractions of H from silanes and germane by H or Br atoms in the gas, whose measured activation energies are 0.03 to 0.22 eV, r²SCAN+rVV10 and HSE06-D3(BJ) gave no barrier, and CCSD(T) on r²SCAN+rVV10's paths was 67% too low, so all missed our mark. The highest step of one atom's removal didn't predict the measured activation energies of eight whole etches of Si and SiO₂, and missed our mark. Three of those, all by halogens or their atoms, had a stage for which no path to a stable product was found, and the other five were off by 0.8 eV on average (about 80%). These checks, and any counts of repeated searches, are from calculations in our DFT code, another code. The quickest 26 of 28 steps that were searched afresh in both codes had the same sort of outcome, though in one a search found only a part of the path. Their r²SCAN+rVV10 barriers and other energies differed by a mean 0.018 eV (under 2%), and by at most 0.05 eV but for two reaction energies (0.13 and 0.28 eV), whose searches probably found different products. The other 2 weren't compared. RPBE has no dispersion term, so can put a state that dispersion binds, as it does a large adsorbed molecule, far too high. The methods' agreement is therefore also counted without it. A value “on a cluster” is a hybrid's on the slab, corrected to the named method on a cluster that is cut from it, and so isn't independent of that hybrid's."], "members": [{"member": "to *Si (a back bond)", "note": "Its own record lists a doubt. A search for the etchant's first reaction there has a record of its own. Its path was found by leading the etchant in along one line, and a free one may react elsewhere first.", "r²SCAN+rVV10": 0.49, "HSE06-D3(BJ)": 0.6, "rev-vdW-DF2": 0.38, "RPBE": 0.71, "ωB97M-V on a cluster": 0.6}, {"member": "to *SiF (a dimer bond)", "note": "Its own record lists a doubt.", "r²SCAN+rVV10": 0.38, "HSE06-D3(BJ)": 0.5, "rev-vdW-DF2": 0.27, "RPBE": 0.48, "ωB97M-V on a cluster": 0.5}], "agreement": {"margin": 0.03, "all methods but RPBE and ωB97M-V on a cluster": {"on_each_member's_sign": {"agree": 2, "disagree": 0}, "on_each_pair's_order": {"agree": 1, "disagree": 0}}, "all methods": {"on_each_member's_sign": {"agree": 2, "disagree": 0}, "on_each_pair's_order": {"agree": 1, "disagree": 0}}, "HSE06-D3(BJ) against r²SCAN+rVV10": {"on_each_member's_sign": {"agree": 2, "disagree": 0}, "on_each_pair's_order": {"agree": 1, "disagree": 0}, "mean_difference": 0.115, "mean_absolute_difference_as_percent_of_the_mean_size": 26.4, "mean_absolute_difference_in_changes_between_members_as_percent_of_their_mean_size": 9.1}, "rev-vdW-DF2 against r²SCAN+rVV10": {"on_each_member's_sign": {"agree": 2, "disagree": 0}, "on_each_pair's_order": {"agree": 1, "disagree": 0}, "mean_difference": -0.11, "mean_absolute_difference_as_percent_of_the_mean_size": 25.3, "mean_absolute_difference_in_changes_between_members_as_percent_of_their_mean_size": 0.0}, "RPBE against r²SCAN+rVV10": {"on_each_member's_sign": {"agree": 2, "disagree": 0}, "on_each_pair's_order": {"agree": 1, "disagree": 0}, "mean_difference": 0.16, "mean_absolute_difference_as_percent_of_the_mean_size": 36.8, "mean_absolute_difference_in_changes_between_members_as_percent_of_their_mean_size": 109.1}, "ωB97M-V on a cluster against r²SCAN+rVV10": {"on_each_member's_sign": {"agree": 2, "disagree": 0}, "on_each_pair's_order": {"agree": 1, "disagree": 0}, "mean_difference": 0.115, "mean_absolute_difference_as_percent_of_the_mean_size": 26.4, "mean_absolute_difference_in_changes_between_members_as_percent_of_their_mean_size": 9.1}}}, {"quantity": "the largest rise on the whole way from the reactants to the products, any desorption included, in eV", "methods_and_checks": ["Plane-wave PAW DFT on slabs in VASP 6.6.1, with no zero-point terms. A learned potential proposed the structures, r²SCAN+rVV10 converged them, and any other method is a single point on those. For five abstractions of H from silanes and germane by H or Br atoms in the gas, whose measured activation energies are 0.03 to 0.22 eV, r²SCAN+rVV10 and HSE06-D3(BJ) gave no barrier, and CCSD(T) on r²SCAN+rVV10's paths was 67% too low, so all missed our mark. The highest step of one atom's removal didn't predict the measured activation energies of eight whole etches of Si and SiO₂, and missed our mark. Three of those, all by halogens or their atoms, had a stage for which no path to a stable product was found, and the other five were off by 0.8 eV on average (about 80%). These checks, and any counts of repeated searches, are from calculations in our DFT code, another code. The quickest 26 of 28 steps that were searched afresh in both codes had the same sort of outcome, though in one a search found only a part of the path. Their r²SCAN+rVV10 barriers and other energies differed by a mean 0.018 eV (under 2%), and by at most 0.05 eV but for two reaction energies (0.13 and 0.28 eV), whose searches probably found different products. The other 2 weren't compared. RPBE has no dispersion term, so can put a state that dispersion binds, as it does a large adsorbed molecule, far too high. The methods' agreement is therefore also counted without it. A value “on a cluster” is a hybrid's on the slab, corrected to the named method on a cluster that is cut from it, and so isn't independent of that hybrid's."], "members": [{"member": "to *Si (a back bond)", "note": "Its own record lists a doubt. A search for the etchant's first reaction there has a record of its own. Its path was found by leading the etchant in along one line, and a free one may react elsewhere first.", "r²SCAN+rVV10": 0.49, "HSE06-D3(BJ)": 0.6, "rev-vdW-DF2": 0.38, "RPBE": 0.96, "ωB97M-V on a cluster": 0.6}, {"member": "to *SiF (a dimer bond)", "note": "Its own record lists a doubt.", "r²SCAN+rVV10": 0.38, "HSE06-D3(BJ)": 0.5, "rev-vdW-DF2": 0.27, "RPBE": 0.73, "ωB97M-V on a cluster": 0.5}], "agreement": {"margin": 0.03, "all methods but RPBE and ωB97M-V on a cluster": {"on_each_member's_sign": {"agree": 2, "disagree": 0}, "on_each_pair's_order": {"agree": 1, "disagree": 0}}, "all methods": {"on_each_member's_sign": {"agree": 2, "disagree": 0}, "on_each_pair's_order": {"agree": 1, "disagree": 0}}, "HSE06-D3(BJ) against r²SCAN+rVV10": {"on_each_member's_sign": {"agree": 2, "disagree": 0}, "on_each_pair's_order": {"agree": 1, "disagree": 0}, "mean_difference": 0.115, "mean_absolute_difference_as_percent_of_the_mean_size": 26.4, "mean_absolute_difference_in_changes_between_members_as_percent_of_their_mean_size": 9.1}, "rev-vdW-DF2 against r²SCAN+rVV10": {"on_each_member's_sign": {"agree": 2, "disagree": 0}, "on_each_pair's_order": {"agree": 1, "disagree": 0}, "mean_difference": -0.11, "mean_absolute_difference_as_percent_of_the_mean_size": 25.3, "mean_absolute_difference_in_changes_between_members_as_percent_of_their_mean_size": 0.0}, "RPBE against r²SCAN+rVV10": {"on_each_member's_sign": {"agree": 2, "disagree": 0}, "on_each_pair's_order": {"agree": 1, "disagree": 0}, "mean_difference": 0.41, "mean_absolute_difference_as_percent_of_the_mean_size": 94.3, "mean_absolute_difference_in_changes_between_members_as_percent_of_their_mean_size": 109.1}, "ωB97M-V on a cluster against r²SCAN+rVV10": {"on_each_member's_sign": {"agree": 2, "disagree": 0}, "on_each_pair's_order": {"agree": 1, "disagree": 0}, "mean_difference": 0.115, "mean_absolute_difference_as_percent_of_the_mean_size": 26.4, "mean_absolute_difference_in_changes_between_members_as_percent_of_their_mean_size": 9.1}}}, {"quantity": "the saddle's energy from the gas, in eV", "methods_and_checks": ["Plane-wave PAW DFT on slabs in VASP 6.6.1, with no zero-point terms. A learned potential proposed the structures, r²SCAN+rVV10 converged them, and any other method is a single point on those. For five abstractions of H from silanes and germane by H or Br atoms in the gas, whose measured activation energies are 0.03 to 0.22 eV, r²SCAN+rVV10 and HSE06-D3(BJ) gave no barrier, and CCSD(T) on r²SCAN+rVV10's paths was 67% too low, so all missed our mark. The highest step of one atom's removal didn't predict the measured activation energies of eight whole etches of Si and SiO₂, and missed our mark. Three of those, all by halogens or their atoms, had a stage for which no path to a stable product was found, and the other five were off by 0.8 eV on average (about 80%). These checks, and any counts of repeated searches, are from calculations in our DFT code, another code. The quickest 26 of 28 steps that were searched afresh in both codes had the same sort of outcome, though in one a search found only a part of the path. Their r²SCAN+rVV10 barriers and other energies differed by a mean 0.018 eV (under 2%), and by at most 0.05 eV but for two reaction energies (0.13 and 0.28 eV), whose searches probably found different products. The other 2 weren't compared. RPBE has no dispersion term, so can put a state that dispersion binds, as it does a large adsorbed molecule, far too high. The methods' agreement is therefore also counted without it. A value “on a cluster” is a hybrid's on the slab, corrected to the named method on a cluster that is cut from it, and so isn't independent of that hybrid's."], "members": [{"member": "to *Si (a back bond)", "note": "Its own record lists a doubt. A search for the etchant's first reaction there has a record of its own. Its path was found by leading the etchant in along one line, and a free one may react elsewhere first.", "r²SCAN+rVV10": 0.19, "HSE06-D3(BJ)": 0.44, "rev-vdW-DF2": 0.18, "RPBE": 0.96, "ωB97M-V on a cluster": 0.41}, {"member": "to *SiF (a dimer bond)", "note": "Its own record lists a doubt.", "r²SCAN+rVV10": 0.08, "HSE06-D3(BJ)": 0.34, "rev-vdW-DF2": 0.07, "RPBE": 0.73, "ωB97M-V on a cluster": 0.31}], "agreement": {"margin": 0.03, "all methods but RPBE and ωB97M-V on a cluster": {"on_each_member's_sign": {"agree": 2, "disagree": 0}, "on_each_pair's_order": {"agree": 1, "disagree": 0}}, "all methods": {"on_each_member's_sign": {"agree": 2, "disagree": 0}, "on_each_pair's_order": {"agree": 1, "disagree": 0}}, "HSE06-D3(BJ) against r²SCAN+rVV10": {"on_each_member's_sign": {"agree": 2, "disagree": 0}, "on_each_pair's_order": {"agree": 1, "disagree": 0}, "mean_difference": 0.255, "mean_absolute_difference_as_percent_of_the_mean_size": 188.9, "mean_absolute_difference_in_changes_between_members_as_percent_of_their_mean_size": 9.1}, "rev-vdW-DF2 against r²SCAN+rVV10": {"on_each_member's_sign": {"agree": 2, "disagree": 0}, "on_each_pair's_order": {"agree": 1, "disagree": 0}, "mean_difference": -0.01, "mean_absolute_difference_as_percent_of_the_mean_size": 7.4, "mean_absolute_difference_in_changes_between_members_as_percent_of_their_mean_size": 0.0}, "RPBE against r²SCAN+rVV10": {"on_each_member's_sign": {"agree": 2, "disagree": 0}, "on_each_pair's_order": {"agree": 1, "disagree": 0}, "mean_difference": 0.71, "mean_absolute_difference_as_percent_of_the_mean_size": 525.9, "mean_absolute_difference_in_changes_between_members_as_percent_of_their_mean_size": 109.1}, "ωB97M-V on a cluster against r²SCAN+rVV10": {"on_each_member's_sign": {"agree": 2, "disagree": 0}, "on_each_pair's_order": {"agree": 1, "disagree": 0}, "mean_difference": 0.225, "mean_absolute_difference_as_percent_of_the_mean_size": 166.7, "mean_absolute_difference_in_changes_between_members_as_percent_of_their_mean_size": 9.1}}}, {"quantity": "the adsorption energy, in eV", "methods_and_checks": ["Plane-wave PAW DFT on slabs in VASP 6.6.1, with no zero-point terms. A learned potential proposed the structures, r²SCAN+rVV10 converged them, and any other method is a single point on those. For five abstractions of H from silanes and germane by H or Br atoms in the gas, whose measured activation energies are 0.03 to 0.22 eV, r²SCAN+rVV10 and HSE06-D3(BJ) gave no barrier, and CCSD(T) on r²SCAN+rVV10's paths was 67% too low, so all missed our mark. The highest step of one atom's removal didn't predict the measured activation energies of eight whole etches of Si and SiO₂, and missed our mark. Three of those, all by halogens or their atoms, had a stage for which no path to a stable product was found, and the other five were off by 0.8 eV on average (about 80%). These checks, and any counts of repeated searches, are from calculations in our DFT code, another code. The quickest 26 of 28 steps that were searched afresh in both codes had the same sort of outcome, though in one a search found only a part of the path. Their r²SCAN+rVV10 barriers and other energies differed by a mean 0.018 eV (under 2%), and by at most 0.05 eV but for two reaction energies (0.13 and 0.28 eV), whose searches probably found different products. The other 2 weren't compared. RPBE has no dispersion term, so can put a state that dispersion binds, as it does a large adsorbed molecule, far too high. The methods' agreement is therefore also counted without it. A value “on a cluster” is a hybrid's on the slab, corrected to the named method on a cluster that is cut from it, and so isn't independent of that hybrid's."], "members": [{"member": "to *Si (a back bond)", "note": "Its own record lists a doubt. A search for the etchant's first reaction there has a record of its own.", "r²SCAN+rVV10": -0.3, "HSE06-D3(BJ)": -0.16, "rev-vdW-DF2": -0.2, "RPBE": 0.24, "ωB97M-V on a cluster": -0.19}, {"member": "to *SiF (a dimer bond)", "note": "Its own record lists a doubt.", "r²SCAN+rVV10": -0.3, "HSE06-D3(BJ)": -0.16, "rev-vdW-DF2": -0.2, "RPBE": 0.25, "ωB97M-V on a cluster": -0.18}], "agreement": {"margin": 0.03, "all methods but RPBE and ωB97M-V on a cluster": {"on_each_member's_sign": {"agree": 2, "disagree": 0}, "on_each_pair's_order": {"agree": 0, "disagree": 0, "too_close_to_tell": 1}}, "all methods": {"on_each_member's_sign": {"agree": 0, "disagree": 2}, "on_each_pair's_order": {"agree": 0, "disagree": 0, "too_close_to_tell": 1}}, "HSE06-D3(BJ) against r²SCAN+rVV10": {"on_each_member's_sign": {"agree": 2, "disagree": 0}, "on_each_pair's_order": {"agree": 0, "disagree": 0, "too_close_to_tell": 1}, "mean_difference": 0.14, "mean_absolute_difference_as_percent_of_the_mean_size": 46.7, "mean_absolute_difference_in_changes_between_members_as_percent_of_their_mean_size": null}, "rev-vdW-DF2 against r²SCAN+rVV10": {"on_each_member's_sign": {"agree": 2, "disagree": 0}, "on_each_pair's_order": {"agree": 0, "disagree": 0, "too_close_to_tell": 1}, "mean_difference": 0.1, "mean_absolute_difference_as_percent_of_the_mean_size": 33.3, "mean_absolute_difference_in_changes_between_members_as_percent_of_their_mean_size": null}, "RPBE against r²SCAN+rVV10": {"on_each_member's_sign": {"agree": 0, "disagree": 2}, "on_each_pair's_order": {"agree": 0, "disagree": 0, "too_close_to_tell": 1}, "mean_difference": 0.545, "mean_absolute_difference_as_percent_of_the_mean_size": 181.7, "mean_absolute_difference_in_changes_between_members_as_percent_of_their_mean_size": null}, "ωB97M-V on a cluster against r²SCAN+rVV10": {"on_each_member's_sign": {"agree": 2, "disagree": 0}, "on_each_pair's_order": {"agree": 0, "disagree": 0, "too_close_to_tell": 1}, "mean_difference": 0.115, "mean_absolute_difference_as_percent_of_the_mean_size": 38.3, "mean_absolute_difference_in_changes_between_members_as_percent_of_their_mean_size": null}}}, {"quantity": "the reaction energy, in eV", "methods_and_checks": ["Plane-wave PAW DFT on slabs in VASP 6.6.1, with no zero-point terms. A learned potential proposed the structures, r²SCAN+rVV10 converged them, and any other method is a single point on those. For five abstractions of H from silanes and germane by H or Br atoms in the gas, whose measured activation energies are 0.03 to 0.22 eV, r²SCAN+rVV10 and HSE06-D3(BJ) gave no barrier, and CCSD(T) on r²SCAN+rVV10's paths was 67% too low, so all missed our mark. The highest step of one atom's removal didn't predict the measured activation energies of eight whole etches of Si and SiO₂, and missed our mark. Three of those, all by halogens or their atoms, had a stage for which no path to a stable product was found, and the other five were off by 0.8 eV on average (about 80%). These checks, and any counts of repeated searches, are from calculations in our DFT code, another code. The quickest 26 of 28 steps that were searched afresh in both codes had the same sort of outcome, though in one a search found only a part of the path. Their r²SCAN+rVV10 barriers and other energies differed by a mean 0.018 eV (under 2%), and by at most 0.05 eV but for two reaction energies (0.13 and 0.28 eV), whose searches probably found different products. The other 2 weren't compared. RPBE has no dispersion term, so can put a state that dispersion binds, as it does a large adsorbed molecule, far too high. The methods' agreement is therefore also counted without it. A value “on a cluster” is a hybrid's on the slab, corrected to the named method on a cluster that is cut from it, and so isn't independent of that hybrid's."], "members": [{"member": "to *Si (a back bond)", "note": "Its own record lists a doubt. A search for the etchant's first reaction there has a record of its own.", "r²SCAN+rVV10": -0.64, "HSE06-D3(BJ)": -0.45, "rev-vdW-DF2": -0.7, "RPBE": 0.06, "ωB97M-V on a cluster": -0.61}, {"member": "to *SiF (a dimer bond)", "note": "Its own record lists a doubt.", "r²SCAN+rVV10": -1.0, "HSE06-D3(BJ)": -0.86, "rev-vdW-DF2": -0.99, "RPBE": -0.23, "ωB97M-V on a cluster": -1.04}], "agreement": {"margin": 0.03, "all methods but RPBE and ωB97M-V on a cluster": {"on_each_member's_sign": {"agree": 2, "disagree": 0}, "on_each_pair's_order": {"agree": 1, "disagree": 0}}, "all methods": {"on_each_member's_sign": {"agree": 1, "disagree": 1}, "on_each_pair's_order": {"agree": 1, "disagree": 0}}, "HSE06-D3(BJ) against r²SCAN+rVV10": {"on_each_member's_sign": {"agree": 2, "disagree": 0}, "on_each_pair's_order": {"agree": 1, "disagree": 0}, "mean_difference": 0.165, "mean_absolute_difference_as_percent_of_the_mean_size": 20.1, "mean_absolute_difference_in_changes_between_members_as_percent_of_their_mean_size": 13.9}, "rev-vdW-DF2 against r²SCAN+rVV10": {"on_each_member's_sign": {"agree": 2, "disagree": 0}, "on_each_pair's_order": {"agree": 1, "disagree": 0}, "mean_difference": -0.025, "mean_absolute_difference_as_percent_of_the_mean_size": 4.3, "mean_absolute_difference_in_changes_between_members_as_percent_of_their_mean_size": 19.4}, "RPBE against r²SCAN+rVV10": {"on_each_member's_sign": {"agree": 1, "disagree": 1}, "on_each_pair's_order": {"agree": 1, "disagree": 0}, "mean_difference": 0.735, "mean_absolute_difference_as_percent_of_the_mean_size": 89.6, "mean_absolute_difference_in_changes_between_members_as_percent_of_their_mean_size": 19.4}, "ωB97M-V on a cluster against r²SCAN+rVV10": {"on_each_member's_sign": {"agree": 2, "disagree": 0}, "on_each_pair's_order": {"agree": 1, "disagree": 0}, "mean_difference": -0.005, "mean_absolute_difference_as_percent_of_the_mean_size": 4.3, "mean_absolute_difference_in_changes_between_members_as_percent_of_their_mean_size": 19.4}}}]}